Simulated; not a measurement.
{"formula": "Zr4CoZn", "space_group": "P4/mcc", "property": "Bader charges", "method": {"name": "r²SCAN, with Bader's analysis of the density", "program": "our DFT code", "known_error": "In our tests on over 100 crystals, our DFT code's and VASP's mean charges of an element differed by 0.01 e in the median, and by about 0.3 e at most, in perchlorates, where our DFT code's match a calculation with all the electrons."}, "notes": ["A Bader charge is not an oxidation state: in a salt it's usually smaller, and in an alloy it also counts how the atoms share the space.", "Our own script averages the atoms' charges, and gives any maximum of the density on a bond between two like atoms of a non-metal or metalloid to those atoms.", "Electrons between the atoms, as in an electride, count as an atom's unless the density has a maximum there.", "The remaining notes are on the crystal's structure and ground state.", "r²SCAN puts the magnetic metals Cr, Fe and Co too low in energy beside many of their compounds, so one that has been made can seem unstable, most of all where that element is among its competing phases."], "caution": "The crystal's structure or ground state is in some doubt; see the notes after the results.", "structure": {"cell": {"a": 6.576, "c": 5.346}, "sites": [["Zr", "8m", 0.1498, 0.3248, 0], ["Co", "2a", 0, 0, 0.25], ["Zn", "2c", 0.5, 0.5, 0.25]], "relaxed_in": "r²SCAN", "starting_structure": "a calculated one from the Alexandria database"}, "values": {"mean_charges_e": {"Zr": 0.75, "Co": -1.76, "Zn": -1.24}, "mean_basin_volumes_Å3": {"Zr": 19.0, "Co": 19.0, "Zn": 20.6}}, "ground_state": {"method": "r²SCAN", "program": "our DFT code", "energy_above_hull_meV_per_atom": 46, "magnetic_order": "ferromagnetic", "kind_of_order_is_decided_in_this_method": false}, "notes_on_the_results": {"notes": ["The remaining notes are on the crystal's structure and ground state.", "The magnetic order is undecided, since the lowest states are too close to rank with confidence. DFT often gives a metal weak moments that the real one lacks, so this one's may not be real."]}, "run_times": {"this_property": ["Our DFT code, r²SCAN single point with Bader charges (12 atoms, 384 k-points, spin-polarised): 43 s on 16 vCPUs (AMD EPYC)."]}}